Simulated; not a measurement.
{"material": "Fm-3m Pd(111) on Pm-3m RuAl(111)", "family": "joints between two conductors", "design": {"substrate": "RuAl", "film": "Pd", "fit": 1}, "method": "One abrupt interface between two stoichiometric slabs in vacuum, at 0 K, with the film strained to the substrate. Indices are on the axes of each space group's standard setting. Each crystal was relaxed beforehand in r²SCAN+rVV10 in VASP. The learned potential PET-MAD ranked its faces and endings, and with D3 chose the arrangement, and but for magnetic metals and some other magnets set the film's thinning and inner displacements and each slab's far face, which DFT holds as they are. r²SCAN+rVV10 in our DFT code (PAW, 480 eV, dipole correction) relaxed up to 6 Å on each side of the interface, and the same atoms of each slab alone, for up to three pairs of endings. The values are those of the pair with the highest work of separation less the cost of its two cuts, which is the potential's less what the bare slabs gain in DFT.", "check_against_measurements": {"summary": "The works were compared with published values for 30 pairs. The 6 pairs of solid elements, whose values rest on estimated surface energies, were 0.27 J/m² off (root mean square), but the 24 of a metal on a carbide, nitride or boride, mostly measured as liquid drops and then raised by 28% (the median by which the solid metals' calculated surface energies exceed their liquids' measured surface tensions), were 1.3 J/m² too high on average, and their differences hardly beat predicting none (1.15 against 1.26 J/m²). The work functions of 41 faces, nearly all of elements, were 0.31 eV off, and 0.11 eV too low on average. Works between other compounds, and the distance, are unchecked. About a fifth of the library was added after this comparison: most of its magnets, ordered alloys and semimetals, every crystal of over 24 atoms, and those with Pr, Nd or a noble gas.", "properties": {"work of separation": {"bar": "missed, with an error in a change of 1.18 J/m², against a bar of 0.45 and 1.44 for predicting no change", "least_change_taken_as_resolved": "1.45 J/m²"}, "contact potential": {"bar": "missed, with an error in a change of 0.41 eV, against a bar of 0.30 and 0.82 for predicting no change", "least_change_taken_as_resolved": "0.45 eV"}}}, "warnings": ["Nothing tests how far the two crystals would react in time, or whether this interface could be grown. Other faces, endings or oxygen contents can give very different values."], "substrate": {"formula": "RuAl", "space_group": "Pm-3m", "lattice_lengths_A": [2.979, 2.979, 2.979], "face": "(111)", "cells_in_the_ending": 1, "outer_planes_before_relaxing": "Al, Ru at 0.9 Å, Al at 1.7 Å, Ru at 2.6 Å", "on_the_relaxed_bare_face": "each element's outermost atom lies at a depth of 0.0 Å for Al and 0.7 Å for Ru", "bare_work_function_eV": 4.65}, "film": {"formula": "Pd", "space_group": "Fm-3m", "lattice_lengths_A": [3.897, 3.897, 3.897], "face": "(111)", "cells_in_the_ending": 1, "outer_planes_before_relaxing": "Pd, Pd at 2.3 Å", "note": "The lattice lengths are the unstrained crystal's, and the bare levels the strained film's.", "bare_work_function_eV": 5.33}, "fit": "7 cells of Pd(111) on 3 of RuAl(111), with [12-3] along [1-21], in 46.1 Å² and 84 atoms; the film is strained by +0.1% and +0.1% in the plane and +0.1% along its normal", "values": {"work_of_separation_J_per_m2": 4.51, "shortest_distance_across_A": 2.32, "contact_potential_eV": 0.67}, "standard_errors": {}, "definitions": {"work_of_separation_J_per_m2": "The energy to part the interface into two relaxed slabs, with the film still strained.", "shortest_distance_across_A": "The shortest distance between an atom of the substrate and one of the film.", "contact_potential_eV": "The film's work function less the substrate's, on the bare faces that join."}, "search": ["the learned potential PET-MAD, with D3's dispersion, relaxed 32 placings of 2 pairs of endings, and has a work of separation of 4.65 J/m² for this one", "RuAl ends, before relaxing and in one cell of its face, in Al, Ru at 0.9 Å, Al at 1.7 Å, Ru at 2.6 Å"], "other_endings": ["in the same DFT with RuAl ending in Ru, Al at 0.9 Å, Ru at 1.7 Å, Al at 2.6 Å, which ranks 0.25 J/m² behind: contact potential +0.62 eV and work of separation 4.25 J/m², with a bare work function of 4.71 eV for RuAl and Pd–Ru nearest across (its joined cell's furthest atom, of Pd, moved 0.62 Å)"], "bonding": "shortest distance across 2.32 Å (Pd–Al, the film's atom first); contacts within 1.17 times their covalent radii and 0.7 Å of both atoms' shortest: Pd–Al 28.2 per nm² at 2.32–2.94 Å, Pd–Ru 15.2 per nm² at 2.70–3.02 Å", "structure": {"cell_A": [[0.0, 7.296, 0.0], [-6.319, -3.648, 0.0], [0.0, 0.0, 38.4]], "symbols": "Ru Al Ru Al Ru Al Ru Al Ru Al Ru Al Ru Al Ru Al Ru Al Ru Al Ru Al Ru Al Ru Al Ru Al Ru Al Ru Al Ru Al Ru Al Ru Al Ru Al Ru Al Pd Pd Pd Pd Pd Pd Pd Pd Pd Pd Pd Pd Pd Pd Pd Pd Pd Pd Pd Pd Pd Pd Pd Pd Pd Pd Pd Pd Pd Pd Pd Pd Pd Pd Pd Pd Pd Pd Pd Pd Pd Pd", "substrate_atoms": 42, "positions_from_the_learned_potential_A": [[-4.21, 2.43, 7.23], [-2.11, 1.21, 7.92], [-0.0, 7.29, 8.69], [-4.21, 2.43, 9.65], [-2.1, 1.22, 10.49], [-0.0, 7.3, 11.31], [-4.21, 2.43, 12.18], [-2.11, 1.22, 13.06], [-0.0, 0.0, 13.88], [-4.2, 2.43, 14.78], [-2.09, 1.2, 15.62], [-0.0, 0.0, 16.42], [-4.1, 2.42, 17.43], [-1.95, 1.07, 18.07], [-0.0, 2.43, 7.23], [-4.21, 4.86, 7.92], [-2.11, 3.65, 8.69], [-6.32, -1.22, 9.65], [-4.21, 4.86, 10.49], [-2.11, 3.65, 11.31], [-0.0, 2.43, 12.18], [-4.21, -2.43, 13.06], [-2.11, 3.65, 13.88], [-0.0, 2.45, 14.78], [-4.24, -2.44, 15.62], [-2.11, 3.65, 16.4], [-0.04, 2.54, 17.43], [-4.43, -2.5, 18.07], [-2.11, 6.08, 7.23], [-0.0, 4.86, 7.92], [-4.21, -0.0, 8.69], [-2.11, 6.08, 9.65], [-6.32, 1.22, 10.49], [-4.21, -0.0, 11.31], [-2.11, 6.08, 12.18], [-6.32, 1.22, 13.05], [-4.21, 0.0, 13.89], [-2.12, 6.07, 14.78], [-6.31, 1.24, 15.62], [-4.21, 0.0, 16.44], [-2.18, 5.99, 17.45], [-6.26, 1.43, 18.06], [-0.02, 0.04, 31.17], [-4.83, 4.2, 28.92], [-3.33, 4.73, 26.69], [-0.02, 0.04, 24.46], [-4.83, 4.2, 22.22], [-6.06, -2.08, 19.94], [-1.82, 5.25, 31.17], [-0.32, 5.77, 28.92], [-5.13, 2.64, 26.69], [-1.83, 5.26, 24.48], [-0.32, 5.76, 22.22], [-1.49, -0.5, 19.95], [-5.43, 1.08, 31.17], [-3.93, 1.6, 28.92], [-2.43, 2.12, 26.69], [-5.44, 1.07, 24.46], [-3.96, 1.58, 22.2], [-5.14, 2.67, 19.93], [-3.63, 3.16, 31.17], [-2.12, 3.68, 28.92], [-0.62, 4.21, 26.69], [-3.64, 3.16, 24.48], [-2.12, 3.68, 22.3], [-3.23, 4.78, 20.05], [-0.92, 2.64, 31.17], [-5.73, -0.49, 28.92], [-4.23, 0.04, 26.69], [-0.91, 2.64, 24.48], [-5.7, -0.51, 22.2], [-0.62, 4.09, 20.05], [-4.53, -1.53, 31.17], [-3.03, -1.01, 28.92], [-1.52, -0.48, 26.69], [-4.53, -1.53, 24.46], [-3.03, -0.97, 22.21], [-4.22, 0.01, 19.06], [-2.72, 0.56, 31.17], [-1.22, 1.08, 28.92], [-6.04, -2.05, 26.69], [-2.73, 0.57, 24.46], [-1.22, 1.08, 22.22], [-2.52, 2.17, 20.03]], "relaxed_positions_A": [[-4.21, 2.43, 7.23], [-2.11, 1.21, 7.92], [-0.0, 7.29, 8.69], [-4.21, 2.43, 9.65], [-2.1, 1.22, 10.49], [0.0, 7.3, 11.31], [-4.21, 2.43, 12.18], [-2.11, 1.22, 13.08], [0.0, 0.0, 13.88], [-4.2, 2.43, 14.8], [-2.09, 1.21, 15.64], [-0.0, 0.0, 16.41], [-4.08, 2.39, 17.48], [-1.92, 1.07, 18.08], [-0.0, 2.43, 7.23], [-4.21, 4.86, 7.92], [-2.11, 3.65, 8.69], [-6.32, -1.22, 9.65], [-4.21, 4.86, 10.49], [-2.11, 3.65, 11.31], [0.0, 2.43, 12.18], [-4.21, -2.43, 13.08], [-2.1, 3.65, 13.89], [-0.0, 2.44, 14.8], [-4.23, -2.44, 15.64], [-2.11, 3.65, 16.41], [-0.03, 2.57, 17.48], [-4.44, -2.52, 18.08], [-2.11, 6.08, 7.23], [-0.0, 4.86, 7.92], [-4.21, -0.0, 8.69], [-2.11, 6.08, 9.65], [-6.32, 1.22, 10.49], [-4.21, -0.0, 11.31], [-2.11, 6.08, 12.18], [-6.32, 1.22, 13.08], [-4.21, -0.0, 13.9], [-2.11, 6.08, 14.8], [-6.32, 1.24, 15.64], [-4.21, 0.0, 16.44], [-2.21, 5.99, 17.48], [-6.28, 1.46, 18.07], [-0.01, 0.02, 31.21], [-4.83, 4.19, 28.96], [-3.33, 4.71, 26.73], [-0.01, 0.02, 24.48], [-4.82, 4.18, 22.24], [-6.05, -2.1, 19.96], [-1.82, 5.24, 31.21], [-0.32, 5.75, 28.96], [-5.13, 2.63, 26.73], [-1.82, 5.25, 24.51], [-0.32, 5.75, 22.24], [-1.48, -0.51, 19.96], [-5.43, 1.07, 31.21], [-3.93, 1.58, 28.96], [-2.42, 2.11, 26.73], [-5.44, 1.06, 24.48], [-3.95, 1.56, 22.21], [-5.13, 2.65, 19.95], [-3.62, 3.15, 31.21], [-2.12, 3.67, 28.96], [-0.62, 4.19, 26.73], [-3.63, 3.14, 24.51], [-2.12, 3.67, 22.32], [-3.22, 4.77, 20.05], [-0.92, 2.63, 31.21], [-5.73, -0.5, 28.96], [-4.23, 0.02, 26.73], [-0.9, 2.63, 24.51], [-5.69, -0.51, 22.22], [-0.6, 4.07, 20.05], [-4.53, -1.54, 31.21], [-3.02, -1.02, 28.96], [-1.52, -0.5, 26.73], [-4.52, -1.54, 24.48], [-3.02, -0.98, 22.22], [-4.22, 0.01, 19.08], [-2.72, 0.55, 31.21], [-1.22, 1.06, 28.96], [-6.03, -2.06, 26.73], [-2.73, 0.55, 24.48], [-1.21, 1.07, 22.24], [-2.51, 2.16, 20.04]], "largest_force_eV_per_A": 0.011}, "run_times": ["structure search with the learned potential PET-MAD and D3 (84 atoms): 120 s on 16 vCPUs (AMD EPYC).", "r²SCAN+rVV10 relaxation of a slab in our DFT code, 5 runs (42 to 84 atoms): 35 to 325 s each on 16 vCPUs (AMD EPYC).", "r²SCAN+rVV10 single point of a slab in our DFT code, 5 runs (42 to 84 atoms): 34 to 330 s each on 16 vCPUs (AMD EPYC)."]}